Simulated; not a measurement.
{"formula": "Bi2Rh2O7", "space_group": "Fd-3m", "property": "a calculation that gave no result", "of": {"calculation": "magnetocrystalline anisotropy", "settings": {"functional": "r2SCAN", "self-consistent": false}}, "method": {"name": "magnetocrystalline anisotropy, for the crystal as relaxed in r²SCAN", "program": "dft"}, "notes": ["The remaining notes are on the crystal's structure and ground state.", "Without a U, r²SCAN can turn an insulating oxide or halide with moments into a metal.", "r²SCAN can give a metal moments that are too large, or that the real one lacks, and can choose the wrong order."], "caution": "The crystal's structure or ground state is in some doubt; see the notes after the results.", "structure": {"origin_choice": 2, "cell": {"a": 10.274}, "sites": [["Bi", "16c", 0, 0, 0], ["Rh", "16d", 0.5, 0.5, 0.5], ["O", "8a", 0.125, 0.125, 0.125], ["O", "48f", 0.4187, 0.125, 0.125]], "relaxed_in": "r²SCAN", "starting_structure": "a calculated one from the Materials Project"}, "ground_state": {"method": "r²SCAN", "program": "dft", "energy_above_hull_meV_per_atom": 0, "magnetic_order": "ferromagnetic", "kind_of_order_is_decided_in_this_method": false}, "notes_on_the_results": {"notes": ["No orbital moments are given, since its moments vanish in this functional. By its cubic symmetry the crystal has no anisotropy of second order.", "The remaining notes are on the crystal's structure and ground state.", "The magnetic order is undecided, since the lowest states are too close to rank with confidence."]}, "run_times": {"this_calculation": ["r²SCAN single point with force-theorem magnetic anisotropy, stopped by an error, 3 runs (22 atoms, 5×5×5 k-mesh, spin-polarised): 39 to 49 s each on 16 vCPUs (AMD EPYC), summing to 2.2 min."]}}